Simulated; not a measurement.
{"formula": "Tl2CaMnCl6", "space_group": "R-3", "property": "Bader charges", "method": {"name": "r²SCAN+U+rVV10 (U = 1.7 eV on Mn), with Bader's analysis of the density", "program": "our DFT code", "known_error": "In our tests on over 100 crystals, our DFT code's and VASP's mean charges of an element differed by 0.01 e in the median, and by about 0.3 e at most, in perchlorates, where our DFT code's match a calculation with all the electrons."}, "notes": ["A Bader charge is not an oxidation state: in a salt it's usually smaller, and in an alloy it also counts how the atoms share the space.", "Our own script averages the atoms' charges, and gives any maximum of the density on a bond between two like atoms of a non-metal or metalloid to those atoms.", "The values leave out spin–orbit coupling.", "The remaining notes are on the crystal's structure and ground state.", "In our tests on five chlorides and bromides, the gap in r²SCAN with a U was up to 1.5 eV too narrow.", "With spin–orbit coupling a gap in r²SCAN+U+rVV10 is usually too narrow, so it needn't be nearer the real one than the gap without.", "r²SCAN+U+rVV10 can choose the wrong magnetic order, or give one to a crystal that really has none."], "values": {"mean_charges_e": {"Tl": 0.78, "Ca": 1.59, "Mn": 1.48, "Cl": -0.77}, "mean_basin_volumes_Å3": {"Tl": 31.8, "Ca": 12.7, "Mn": 11.0, "Cl": 30.1}}, "structure": {"cell": {"a": 7.323, "c": 17.309}, "sites": [["Tl", "6c", 0, 0, 0.2566], ["Ca", "3a", 0, 0, 0], ["Mn", "3b", 0, 0, 0.5], ["Cl", "18f", 0.0146, 0.442, 0.2491]], "relaxed_in": "r²SCAN+U+rVV10 (U = 1.7 eV on Mn)", "starting_structure": "a calculated one from the Alexandria database"}, "ground_state": {"method": "r²SCAN+U+rVV10", "program": "our DFT code", "energy_above_hull_meV_per_atom": 19, "magnetic_order": "antiferromagnetic"}, "notes_on_the_results": {"notes": ["The remaining notes are on the crystal's structure and ground state.", "The spins lie 7.2 Å or more apart and hardly couple, so they would be paramagnetic at all but the lowest temperatures."]}, "run_times": {"this_property": ["Our DFT code, r²SCAN+U+rVV10 single point with Bader charges (20 atoms, 81 k-points, spin-polarised): 37 s on 16 vCPUs (Intel Xeon)."]}}